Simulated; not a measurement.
{"formula": "Cu2ZnSnS4", "space_group": "I-4", "property": "point defect", "of": {"defect": "F on S's site"}, "method": {"name": "HSE06 supercell at one k-point, with the atoms held where r²SCAN left them after a search in PBEsol, and corrected for its size", "program": "VASP 6.6.1, with our DFT code for the band gap and the permittivities, and pydefect 0.10.1 for the correction", "known_error": "Twenty donors' levels were 0.13 eV from measured ones on average, but the eight deeper than 0.1 eV were 0.3 off and the worst 1.2."}, "notes": ["Charges from +1 to −1 were calculated, in a supercell of 48 atoms whose images lie 10.1 Å apart. There, at one mean-value k-point, away from Γ, VASP relaxed nine defect structures with PBEsol, and then, with r²SCAN, the best at each charge that the defect held. A relaxation stops, often at its first step in the second functional, once it is predicted to gain under 4 meV more in the first or 8 meV in the second, and that gain is counted. One that runs out of steps may have up to 50 meV left. The size correction (after Kumagai and Oba) uses a static permittivity of 10.8 to 11.3 by axis, from our DFT code's perturbation theory with r²SCAN. That functional gives this crystal a direct gap of only 0.48 eV, so the permittivity is a rough one, from a coarse k-mesh that avoids the points of high symmetry.", "VASP then ran HSE06 on three of the defect's structures and on the perfect cell, with the atoms held. Those are the states that were stable in r²SCAN or might become so, and the hybrid hasn't tested any other charge. The valence-band top is the perfect cell's highest level, moved by r²SCAN's step from its k-point to the true top, and the gap of 1.3 eV is HSE06's by our DFT code. These values leave out spin–orbit coupling, which hardly changes the ground state's gap.", "Only the nearest neighbours are listed, so longer bonds may be left out.", "The remaining notes are on the crystal's structure and ground state.", "r²SCAN puts Cu's and Ag's filled d levels too high, so such a compound's gap is typically 0.6 to 1.1 eV too narrow, and can close."], "caution": "Some of these results are doubtful; see the notes after them.", "values": {"host_band_gap_eV": 1.31, "stable_charges": [1, -1], "transition_levels": [{"charges": "+1/-1", "above_valence_band_eV": 0.86, "below_conduction_band_eV": 0.44}]}, "structure": {"cell": {"a": 5.414, "c": 10.823}, "sites": [["Cu", "2a", 0, 0, 0], ["Cu", "2c", 0, 0.5, 0.25], ["Zn", "2b", 0, 0, 0.5], ["Sn", "2d", 0, 0.5, 0.75], ["S", "8g", 0.2422, 0.2642, 0.3791]], "relaxed_in": "r²SCAN", "starting_structure": "a measured one from the Crystallography Open Database"}, "ground_state": {"method": "r²SCAN", "program": "our DFT code", "energy_above_hull_meV_per_atom": 2, "magnetic_order": "none"}, "notes_on_the_results": {"notes": ["As the Fermi level rises through the gap, the defect's charge goes from +1 to −1. (+1/−1) lies 0.86 eV above the valence-band top and 0.44 eV below the conduction-band bottom. It takes more than one electron at once (negative U), and there the charge 0 lies 0.14 eV higher.", "Counting from the valence-band top, the study from r²SCAN's energies, in the same gap, has (+1/−1) unsettled at 0.82 eV.", "At a charge of +1, it has 1 Sn at 2.07 Å and 1 Zn at 2.11 Å, where S had 2 Cu at 2.30 Å, 1 Zn at 2.34 Å and 1 Sn at 2.44 Å, and lies 0.7 Å off the site. At a charge of −1, it has 1 Zn at 1.93 Å and 1 Cu at 2.28 Å, where S had 2 Cu at 2.30 Å, 1 Zn at 2.34 Å and 1 Sn at 2.44 Å, and lies 0.9 Å off the site.", "Not every starting structure settled in the search for a distortion that traps an electron at a charge of +1, so a lower state at a charge of 0 may have been missed."]}, "run_times": {"this_property": ["Our DFT code, HSE06 single point with band energies (8 atoms, 5×5×5 k-mesh, bands at 1 k-point): 61 s on 16 vCPUs (AMD EPYC).", "Our DFT code, r²SCAN single point with band energies (8 atoms, 128 k-points, bands at 4 k-points): 10 s on 4 vCPUs (AMD EPYC).", "Our DFT code, r²SCAN DFPT permittivity and Born charges with their ground state (8 atoms, 4×4×4 k-mesh): 4.4 min on 4 vCPUs (AMD EPYC).", "Our DFT code, r²SCAN DFPT Γ-point phonons with their ground state (8 atoms, 4×4×4 k-mesh): 4.3 min on 16 vCPUs (AMD EPYC).", "pydefect, finite-size charge corrections, 10 runs: 2 to 3 s each on 4 vCPUs (Intel Xeon), summing to 28 s.", "Its runs, timed or not, include those on the perfect crystal, and the semilocal search for the defect's structures."]}}